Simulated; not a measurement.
{"formula": "BaIrGe3", "space_group": "I4mm", "property": "plasma frequency and Fermi velocity", "method": {"name": "r²SCAN", "program": "The DFT code and BoltzTraP2 26.3.1", "known_error": "In our tests on 28 metals, its plasma frequencies missed the measured ones by 13% in the median and were mostly too high, most of all in the magnets Fe and FeSn, at 1.7 and 2.6 times the measured."}, "notes": ["BoltzTraP2 interpolated the bands from 180 irreducible k-points. The sums over the Fermi surface are at 300 K, without spin–orbit coupling. The plasma frequency is Drude's, unscreened. All electrons are taken to have one mean free path λ, which isn't calculated. Correlations that make electrons heavier are left out."], "values": {"plasma_frequency_eV": 3.9, "rms_fermi_velocity_1e5_m_per_s": 6.12, "resistivity_times_mean_free_path_1e-16_ohm_m2": 20.8, "lowest_plasma_frequency_eV": 3.61, "highest_plasma_frequency_eV": 4.42, "resistivity_times_mean_free_path_along_best_axis_1e-16_ohm_m2": 15.6, "resistivity_times_mean_free_path_along_worst_axis_1e-16_ohm_m2": 25.1}, "structure": {"cell": {"a": 4.564, "c": 10.234}, "sites": [["Ba", "2a", 0, 0, 0], ["Ir", "2a", 0, 0, 0.3482], ["Ge", "2a", 0, 0, 0.5882], ["Ge", "4b", 0, 0.5, 0.2473]], "relaxed_in": "r²SCAN", "starting_structure": "a calculated one from the Materials Project"}, "ground_state": {"method": "r²SCAN", "program": "dft", "energy_above_hull_meV_per_atom": 0, "magnetic_order": "none"}, "notes_on_the_results": {"notes": ["The plasma frequency is 3.61 eV in the ab plane and 4.42 along c, with a root mean square of 3.90.", "The resistivity times λ is 25.1 × 10⁻¹⁶ Ω m² in the ab plane and 15.6 along c, with a harmonic mean of 20.8."]}, "run_times": {"this_property": ["r²SCAN single point with band energies, 3 runs (5 atoms, 400 k-points): from 22 s (bands at 84 k-points) to 40 s (bands at 320 k-points) on 4 vCPUs (Intel Xeon), summing to 94 s.", "BoltzTraP2, band interpolation and Boltzmann transport, 2 runs (5 atoms, 4 bands): 6 s (84 irreducible k-points) and 6 s (180 irreducible k-points) on 4 vCPUs (Intel Xeon).", "Together these used 7.1 vCPU-minutes."]}}